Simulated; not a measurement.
{"formula": "PrZnPO", "space_group": "R-3m", "property": "Seebeck coefficient against doping and temperature", "of": {"carriers": "holes"}, "method": {"name": "Boltzmann equation at a constant relaxation time, on r²SCAN's bands with spin–orbit coupling", "program": "VASP 6.6.1 and BoltzTraP2 26.3.1", "known_error": "In our only tests with gaps over 1 eV in r²SCAN, on three oxides and TiCoSb, whose gaps reach 2.2 eV, it fell short of all 14 measured coefficients, typically by a third."}, "notes": ["The bands are VASP's, with its own PAW files, since our DFT code can't give spin–orbit coupling with the PAW files that we made to hold 4f in the core. So their gap without the coupling can differ from the ground state's.", "BoltzTraP2 interpolated the bands from 242 k-points that symmetry leaves distinct, and misses further points near the edges by about 1 meV.", "Each mass is that of one parabolic band with as many holes and the same conductivity or Seebeck coefficient.", "While one sign of carrier conducts, the coefficient depends on how the relaxation time changes with energy, and not on its length. The second set of values has scattering in proportion to the density of states, which in doped crystals missed measurements by more, nearly always falling short, and sometimes had the wrong sign.", "The highest power factor is sought among the dopings of 10¹⁷ to 10²¹ per cm³ that give the coefficient the carriers' own sign, and leave the Fermi level within 0.5 eV of the gap.", "Doping only moves the Fermi level in the static crystal's bands, which is crude at 10²¹ per cm³. Phonon drag and polarons are left out, and whether the crystal can be so doped or so heated isn't calculated.", "The remaining notes are on the crystal's structure and ground state.", "Pr is calculated as trivalent, with its 4f electrons held in the core, so their moment and levels are left out. Its PAW file is pslibrary's, regenerated with an added f projector that was set by agreement with VASP.", "Pr's filled 4f level can really lie above the anions' bands, and narrow the gap greatly.", "The gap in r²SCAN is typically 20 to 30% too narrow, by our tests."], "caution": "Some of these results are doubtful; see the notes after them.", "structure": {"cell": {"a": 4.004, "c": 31.35}, "sites": [["Pr", "6c", 0, 0, 0.1182], ["Zn", "6c", 0, 0, 0.304], ["P", "6c", 0, 0, 0.3847], ["O", "6c", 0, 0, 0.195]], "relaxed_in": "r²SCAN", "starting_structure": "a calculated one from the Materials Project"}, "values": {"net_doping_per_cm3": [1e+18, 1e+19, 1e+20, 1e+21], "seebeck_coefficient_microvolt_per_K": {"300 K": [508, 316, 145, 23], "600 K": [600, 403, 210, 45], "900 K": [640, 443, 247, 65]}, "seebeck_coefficient_with_scattering_by_density_of_states_microvolt_per_K": {"300 K": [412, 227, 106, 15], "600 K": [546, 352, 178, 30], "900 K": [605, 408, 219, 44]}, "seebeck_coefficient_by_axis_microvolt_per_K": {"a": {"300 K": [511, 318, 147, 23], "600 K": [602, 404, 211, 45], "900 K": [642, 444, 248, 65]}, "c": {"300 K": [461, 267, 92, 17], "600 K": [542, 345, 155, 37], "900 K": [586, 393, 200, 73]}}, "conductivity_over_relaxation_time_1e18_per_ohm_m_s": {"300 K": [0.048, 0.47, 4.6, 38], "600 K": [0.045, 0.45, 4.4, 37], "900 K": [0.043, 0.43, 4.2, 36]}, "conductivity_over_relaxation_time_by_axis_1e18_per_ohm_m_s": {"a": {"300 K": [0.068, 0.68, 6.6, 57], "600 K": [0.065, 0.65, 6.5, 55], "900 K": [0.063, 0.63, 6.2, 53]}, "c": {"300 K": [0.0063, 0.06, 0.42, 1.3], "600 K": [0.0038, 0.037, 0.31, 1.3], "900 K": [0.0028, 0.028, 0.25, 1.3]}}, "undoped_seebeck_coefficient_microvolt_per_K": {"900 K": 26}, "undoped_seebeck_coefficient_with_scattering_by_density_of_states_microvolt_per_K": {"900 K": 499}, "undoped_seebeck_coefficient_by_axis_microvolt_per_K": {"a": {"900 K": 88}, "c": {"900 K": -753}}, "undoped_conductivity_over_relaxation_time_1e18_per_ohm_m_s": {"900 K": 0.0017}, "undoped_conductivity_over_relaxation_time_by_axis_1e18_per_ohm_m_s": {"a": {"900 K": 0.0023}, "c": {"900 K": 0.00037}}, "undoped_carriers_of_each_sign_per_cm3": {"900 K": 2.1e+16}, "fermi_level_below_the_valence_band_top_eV": {"300 K": [-0.08, -0.01, 0.07, 0.33], "600 K": [-0.22, -0.1, 0.03, 0.33], "900 K": [-0.39, -0.21, -0.01, 0.32]}, "conductivity_mass_in_electron_masses": {"300 K": [0.59, 0.6, 0.62, 0.74], "600 K": [0.63, 0.63, 0.64, 0.75], "900 K": [0.66, 0.66, 0.67, 0.79]}, "seebeck_mass_in_electron_masses": {"300 K": [1.1, 1.2, 1.3, 0.76], "600 K": [1.1, 1.1, 1.1, 0.75], "900 K": [1.0, 1.0, 1.0, 0.74]}, "highest_power_factor_over_relaxation_time_1e10_W_per_m_K2_s": {"300 K": 9.7, "600 K": 21, "900 K": 30}, "doping_at_that_power_factor_per_cm3": {"300 K": 1e+20, "600 K": 2e+20, "900 K": 3e+20}, "seebeck_coefficient_at_that_power_factor_microvolt_per_K": {"300 K": 138, "600 K": 164, "900 K": 170}, "gap_of_these_bands_eV": 1.47}, "ground_state": {"method": "r²SCAN", "program": "our DFT code", "energy_above_hull_meV_per_atom": 0, "magnetic_order_without_4f_moments": "none"}, "notes_on_the_results": {"notes": ["The bands have a gap of 1.47 eV, against a gap of 1.49 eV without spin–orbit coupling. The 4f electrons of Pr are held in the core. That leaves out their moments, which would scatter the carriers, and their levels, which may lie in the gap and trap them.", "Within 0.3 eV of their top, the valence bands have maxima at the zone-boundary point k = (0, 0, 1.5) (one valley) and at the zone-boundary point k = (0, 0, 1.5) (one valley, 0.04 eV lower). Here k is in the reciprocal axes of the conventional cell. Valleys with a barrier of under 15 meV between them count as one.", "The undoped values hang on the gap, and the coefficient above all on the assumption that electrons and holes have the same relaxation time. At 900 K they hold only for a perfect crystal, since a real one's defects can outnumber so few carriers. At 300 and 600 K the gap is too wide for the sums to give them.", "The values without an axis are for grains of all orientations side by side. It can conduct under 5% as well along c as it does at best, so the coefficient there is of little use, and a few carriers of the other sign can set it.", "The remaining notes are on the crystal's structure and ground state.", "Learned potentials relaxed some other structures of this formula and put them higher, and DFT didn't calculate them, so one may still be lower."]}, "run_times": {"this_property": ["VASP, r²SCAN single point, 2 runs (8 atoms): 46 s (49 k-points, light settings) and 2.2 min (169 k-points) on 4 vCPUs (AMD EPYC).", "VASP, r²SCAN single point with band energies (8 atoms, 100 k-points, bands at 95 k-points): 6.0 min on 4 vCPUs (AMD EPYC).", "VASP, r²SCAN+SOC single point with band energies, 3 runs (8 atoms, 100 k-points): from 9.6 min (bands at 42 k-points) to 25 min (bands at 128 k-points) on 16 vCPUs (AMD EPYC), summing to 48 min.", "BoltzTraP2, band interpolation and Boltzmann transport (8 atoms, 7 bands, 242 irreducible k-points): 7 s on 4 vCPUs (AMD EPYC).", "BoltzTraP2, band interpolation and search for valleys (8 atoms, 7 bands, 242 irreducible k-points): 4 s on 4 vCPUs (AMD EPYC).", "Together these used 13 vCPU-hours."]}}